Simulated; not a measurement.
{"formula": "Y4MnSe7", "space_group": "Cm", "property": "refractive index and optical absorption", "method": {"name": "r²SCAN+rVV10 by independent particles, moved to HSE06's gap, without excitons, local fields, phonons or spin–orbit coupling", "program": "dft", "known_error": "We have no test on magnets, and in our tests on 54 other crystals with direct gaps over 1.2 eV, it missed the refractive index measured below the gap by 3% on average."}, "notes": ["In a magnet one shift for all transitions is crude, and those within an ion's own shell, which colour many such crystals, are missing.", "The onsets share the error of HSE06's gap. In our tests on eight chalcogenides of divalent manganese, HSE06 missed the measured gap by 0.3 eV on average, and was about 1 eV too narrow in the one oxide.", "The remaining notes are on the crystal's structure and ground state.", "Without a U, the gap in r²SCAN+rVV10 of a compound with moments on an open d shell can be several times too narrow.", "r²SCAN+rVV10 can choose the wrong magnetic order, or give one to a crystal that really has none."], "caution": "Some of these results are doubtful; see the notes after them.", "values": {"refractive_index_at_long_wavelengths": 2.7, "electronic_permittivity": 7.31, "refractive_index_at_589_nm": 2.98, "refractive_index_at_589_nm_by_polarisation": {"nearly perpendicular to the ab plane": 2.9, "at 9° from a": 3.0, "at 6° from b": 3.03}, "birefringence_at_long_wavelengths": 0.077, "birefringence_at_589_nm": 0.133, "abbe_number": null, "onset_of_direct_absorption_at_1_per_μm_eV": 2.14, "onset_above_band_gap_eV": 0.79, "onset_of_direct_absorption_at_10_per_μm_eV": 3.11, "direct_absorption_at_589_nm_per_μm": 0.82, "efficiency_of_an_ideal_solar_cell_0.5_μm_thick_by_direct_absorption_percent": 13.2}, "structure": {"cell": {"a": 13.043, "b": 3.947, "c": 11.974, "beta": 105.32}, "sites": [["Y", "2a", 0, 0, 0], ["Y", "2a", 0.121, 0, 0.4387], ["Y", "2a", 0.307, 0, 0.2], ["Y", "2a", 0.6928, 0, 0.794], ["Mn", "2a", 0.8901, 0, 0.5827], ["Se", "2a", 0.0354, 0, 0.7819], ["Se", "2a", 0.2757, 0, 0.6528], ["Se", "2a", 0.3383, 0, 0.9529], ["Se", "2a", 0.5096, 0, 0.5215], ["Se", "2a", 0.6612, 0, 0.0563], ["Se", "2a", 0.7516, 0, 0.3659], ["Se", "2a", 0.967, 0, 0.2224]], "relaxed_in": "r²SCAN+rVV10", "starting_structure": "a guess, made by putting other elements into another crystal's structure, and relaxing or resizing it with learned potentials"}, "ground_state": {"method": "r²SCAN+rVV10", "program": "dft", "energy_above_hull_meV_per_atom": 22, "magnetic_order": "antiferromagnetic"}, "notes_on_the_results": {"notes": ["Every transition is moved up by 0.57 eV, which makes the least direct gap 1.76 eV, as in HSE06. The band gap in HSE06 is 1.35 eV, and without phonons nothing is absorbed between the two.", "The transition across r²SCAN+rVV10's least direct gap is weak: its Kane energy 2|p|²/m is 0.02 eV, as a mean over polarisations. The first transition at that point whose mean Kane energy is 1 eV or more lies 1.97 eV higher.", "Direct absorption that is under 1 per μm, but can still matter in a thick piece, begins at the least direct gap of 1.76 eV.", "Some polarisation reaches 1 per μm at 1.94 eV, and at 2.31 eV all of them do, a spread of 0.37 eV. The first polarisation lies at 6° from c and the last at 35° from b, 55° apart.", "Up to 9 eV, the mean ε₂, smoothed by 0.1 eV, has a peak of 11 at 4.8 eV.", "Light of 589 nm lies above the direct gap, so the index there is the real part of a complex one, which we haven't tested and which can change fast with the wavelength. The mean index rises by 0.2198 from 656 to 486 nm, for an Abbe number of 9.0, which doesn't count, since the crystal absorbs at or near those wavelengths.", "Sunlight (AM1.5G) offers 34.8 mA/cm² above the band gap of 1.35 eV, of which a film 500 nm thick on a mirror, with no reflection at its front, absorbs 14.0 by direct transitions. With only the radiative loss of a perfect absorber with that gap, a film's efficiency would be 13.2%. With so indirect a gap a real film also absorbs with a phonon's help, as silicon does, and could be far more efficient."]}, "run_times": {"this_property": ["HSE06 single point with band energies (24 atoms, 18 k-points, bands at 7 k-points, spin-polarised): 2.5 min on 32 vCPUs (AMD EPYC).", "PBEsol+U single point (24 atoms, 6 k-points, spin-polarised): 23 s on 4 vCPUs (AMD EPYC).", "HSE06 single point (24 atoms, 18 k-points, spin-polarised): 75 s on 32 vCPUs (AMD EPYC).", "r²SCAN+rVV10 single point with independent-particle optics (24 atoms, 80 k-points, 40-point k-mesh for the optics, 330 bands, k·p interpolation between the k-points, spin-polarised): 5.9 min on 16 vCPUs (AMD EPYC).", "r²SCAN+rVV10 single point with independent-particle optics (24 atoms, 80 k-points, 1 k-point for the optics, 86 empty bands, spin-polarised): 2.9 min on 16 vCPUs (AMD EPYC).", "Together these used 4.3 vCPU-hours."]}}